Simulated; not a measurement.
{"formula": "Na2CaHgSb2", "space_group": "Pmc2_1", "property": "orbital make-up of the electronic states", "method": {"name": "r²SCAN+rVV10, with Löwdin's projections of the states", "program": "our DFT code", "known_error": "In our tests on 61 crystals, our DFT code and VASP agreed within 0.05 eV on a centre and 1 point on a share nine times in ten, but another choice of orbitals often changes a share by 10 to 60% of itself, and typically moves a centre by 0.1 eV, or by 0.3 for an early metal's d and 0.7 for a metal's p."}, "notes": ["Our DFT code projects the states on free atoms' orbitals, made orthogonal by Löwdin's method, and our own script averages over energy, so counts and shares are approximate.", "A shell's centre is the mean energy of the middle 80% of its filled states, over all its element's atoms, and its marks are the means around their 10% and 90% points. Its count includes its share of the bonds, so a formally empty shell has one too.", "Energies are from the valence-band top, and states are counted down to −17 eV. A shell may have gaps between its marks, so its centre is a mean and needn't be a level. Weight in a distant band can pull a mark far out, and the centre too.", "The shares of the highest filled and the lowest empty state are means over any states that are degenerate with them. Those within 0.3 eV can differ, since a flatter band nearby can outweigh that state.", "The empty d shell of Ca is projected on for the shares, and not for the counts.", "The d shell of Ca is wide enough to take in part of the neighbours' states, so its weight in the filled states can be too high.", "These states are calculated without spin–orbit coupling, which would split Hg 5d and Sb 5p, and could mix or swap the make-up of the band edges.", "The remaining notes are on the crystal's structure and ground state.", "The ground state's two gaps alone don't show whether spin–orbit coupling has inverted the bands.", "With spin–orbit coupling a gap in r²SCAN+rVV10 is usually too narrow, unless the bands are inverted, so it needn't be nearer the real one than the gap without."], "caution": "Some of these results are doubtful; see the notes after them.", "values": {"filled_shells": {"Hg 5d": {"electrons_per_atom": 9.9, "centre_eV": -7.58, "lower_mark_eV": -8.2, "upper_mark_eV": -7.2}, "Sb 5s": {"electrons_per_atom": 1.8, "centre_eV": -9.15, "lower_mark_eV": -9.9, "upper_mark_eV": -5.7}, "Sb 5p": {"electrons_per_atom": 4.6, "centre_eV": -2.01, "lower_mark_eV": -4.4, "upper_mark_eV": -0.9}}, "shares_within_0.3_eV_of_the_valence_band_top_percent": {"Sb 5p": 88, "Ca 3d": 5, "Hg 5d": 3, "the rest": 3}, "shares_within_0.3_eV_of_the_conduction_band_bottom_percent": {"Sb 5p": 27, "Ca 3d": 7, "Sb 5s": 5, "Hg 5d": 1, "the rest": 60}, "shares_of_the_highest_filled_state_percent": {"Sb 5p": 92, "Hg 5d": 4, "Ca 3d": 2, "the rest": 2}, "shares_of_the_lowest_empty_state_percent": {"Sb 5p": 24, "Sb 5s": 22, "Ca 3d": 11, "Hg 5d": 1, "the rest": 42}}, "structure": {"cell": {"a": 4.638, "b": 9.068, "c": 7.805}, "sites": [["Na", "2a", 0, 0.1727, 0], ["Na", "2b", 0.5, 0.076, 0.3187], ["Ca", "2a", 0, 0.4454, 0.378], ["Hg", "2b", 0.5, 0.3083, 0.7218], ["Sb", "2a", 0, 0.1544, 0.602], ["Sb", "2b", 0.5, 0.3802, 0.0962]], "relaxed_in": "r²SCAN+rVV10", "starting_structure": "a calculated one from the Alexandria database"}, "ground_state": {"method": "r²SCAN+rVV10", "program": "our DFT code", "energy_above_hull_meV_per_atom": 0, "magnetic_order": "none"}, "notes_on_the_results": {"notes": ["The rest of the states lies in shells that aren't named, such as most elements' outer s, or in no orbital, as between the atoms. At the conduction-band bottom it is so large that the named shells are a poor description. Most metals' empty p shells aren't projected on, so their neighbours' counts and shares take in part of that weight.", "The remaining notes are on the crystal's structure and ground state.", "In r²SCAN+rVV10, a gap as narrow as this crystal's is often half the real one, or less."]}, "run_times": {"this_property": ["Our DFT code, r²SCAN+rVV10 single point with density of states, 2 runs (12 atoms, 112 k-points, 504-point k-mesh for the density of states): 71 to 81 s each on 16 vCPUs (Intel Xeon).", "Of these, the runs added for the analysis of the shells (methods run: r²SCAN+rVV10) used 22 vCPU-minutes.", "Of these, the runs added for the analysis of the band edges (methods run: r²SCAN+rVV10) used 19 vCPU-minutes.", "A calculation may also rest on runs that weren't added for it."]}}